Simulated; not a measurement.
{"molecule": "GeH2Me", "what": "The cross section and rate for the ionisation of dihydrido(methyl)germanium by electrons, with its polarisability, in the gas", "formula": "CH5Ge", "ligands": {"Me": "methyl"}, "about": "Each species is calculated as one molecule in vacuum, in its lowest form found. Molecules are chosen to fill series, and some have never been made.", "series": ["The ions of MH2Me, in the gas", "The ions of GeMeX2, in the gas", "The ions of GeH2X, in the gas", "The ions of GeHₙMe, in the gas", "The ions of GeH₃₋ₙMeₙ, in the gas", "The ions of GeH2Meₙ, in the gas"], "method": {"structure": "The lowest form found of the neutral, a doublet, from starts that the learned potential OrbMol-v2 proposed. It was relaxed in ωB97X-D3(BJ), in PySCF.", "cross_section": "The binary-encounter-Bethe (BEB) model of Kim and Rudd (Phys. Rev. A 50, 3954), a formula with no fitted constant, on the binding and kinetic energies of Hartree–Fock orbitals from PySCF 2.15.1. Those are in def2-TZVP. The level with the largest share (96%) of the orbital that ωB97X-D3(BJ)'s ion lacks is moved to ωB97M-V's vertical ionisation energy, as is any that lies above that, and the others keep Hartree–Fock's energies, which are often too deep. The rates depend strongly on those levels, so they're rougher than the peak. It's the total over all the ions that a collision gives, but leaves out excitation followed by autoionisation. Orbitals of like energies are listed together. Atoms beyond Ne have that basis uncontracted, and SBKJC core potentials, after Huo and Kim (Chem. Phys. Lett. 319, 576). Ionisation from those cores is left out.", "on_G₀W₀'s_levels": "The same sum, on ωB97X-D3(BJ)'s orbitals in that basis, with their binding energies from PySCF's G₀W₀ (density-fitted, by analytic continuation), and with no level moved. Each estimates a band of the photoelectron spectrum, without spin–orbit coupling, though beyond about 20 eV a real band often breaks up into satellites. Levels that DFT puts deeper than 40 eV only keep DFT's energies, and are marked so. A level's make-up is Löwdin's, in the free atoms' orbitals. Each spin has levels of its own, which only roughly stand for the ion's multiplets.", "dipole_and_polarisability": "ωB97M-V without its VV10 term, in PySCF, with all electrons in x2c-TZVPPall and diffuse functions. The polarisability is the electronic part alone, from the dipole in small static fields."}, "checks_against_measurements": ["On 13 measured peak cross sections of main-group molecules (etchants, CO2 and halides of Si, Ga, Ge and Sn), BEB on Hartree–Fock's levels is off by a mean of 1.54 Å² (20.6%), and it misses the limits that were set beforehand (20% in values, 50% in their differences, and 85% of those with the right sign). Its mean signed error is -9.8%, and its largest is 3.71 Å². Its differences between related molecules are 38% off, and 10 of the 11 that are clearly not zero have the right sign. On those 13, BEB on G₀W₀'s levels is off by 22.7%, and misses the limits too. On 7 more (alcohols, oxides of nitrogen and C2H2), which are too few to judge, the two are off by 12.5% and 20.6%, or 16.1% and 19.5% with a rough value for SiMe4.", "The rates, and the cross sections away from the peak, aren't checked.", "On 240 measured photoelectron bands up to 20 eV, of 50 small closed-shell molecules with no metal (matched in order), G₀W₀ is off by a mean of 0.24 eV (1.6%) and at most 1.0 eV, which passes the limit of 3% that was set beforehand. On 58 measured first bands of closed shells, many with heavy atoms, G₀W₀ is off by a mean of 0.15 eV (1.3%) and at most 0.5 eV, which passes the limit of 3% that was set beforehand. Radicals' aren't checked.", "On 16 measured polarisabilities (of hydrides, halides, three metallocenes and OsO4), ωB97M-V is off by a mean of 0.31 Å³ (3.6%), which passes the limit of 6% that was set beforehand, as do its trends. It had no case like this one, so this counts as unchecked."], "vertical_ionisation_energy_eV": {"ωB97M-V": 8.09, "PBE0-D3(BJ)": 8.16, "r²SCAN-D4": 8.28, "B2GP-PLYP-D3(BJ)": 8.11, "CCSD(T)": 8.16}, "Hartree–Fock_orbitals_[binding_eV,kinetic_eV,electrons]": [[8.6, 13.6, 1, "moved to the ionisation energy"], [11.7, 22.3, 1], [12.1, 22.1, 1], [12.2, 14.8, 1], [12.6, 15.0, 1], [15.3, 24.8, 4], [18.1, 12.2, 1], [19.4, 12.0, 1], [25.7, 31.1, 2], [305.3, 435.9, 2]], "BEB_cross_section_Å²": {"10 eV": 0.339, "12 eV": 0.671, "15 eV": 1.64, "20 eV": 3.45, "30 eV": 5.85, "50 eV": 7.41, "70 eV": 7.49, "100 eV": 6.99, "200 eV": 5.22, "500 eV": 2.92, "1000 eV": 1.74}, "its_peak": {"eV": 62, "Å²": 7.53}, "BEB_rate_coefficient_for_Maxwellian_electrons_m³_per_s": {"kT = 2 eV": {"value": 4.1e-16, "with_the_methods'_highest_and_lowest_ionisation_energies": [3.6e-16, 4.1e-16]}, "kT = 3 eV": {"value": 2.5e-15, "with_the_methods'_highest_and_lowest_ionisation_energies": [2.3e-15, 2.5e-15]}, "kT = 5 eV": {"value": 1.3e-14, "with_the_methods'_highest_and_lowest_ionisation_energies": [1.3e-14, 1.3e-14]}, "kT = 10 eV": {"value": 6.1e-14, "with_the_methods'_highest_and_lowest_ionisation_energies": [6e-14, 6.1e-14]}}, "on_G₀W₀'s_levels": {"G₀W₀_levels_[binding_eV,kinetic_eV,electrons,make-up]": [[8.3, 13.9, 1, "75% Ge 4p"], [11.4, 22.7, 1, "48% C 2p, 27% Ge 4p"], [11.7, 22.7, 1, "47% C 2p, 26% Ge 4p"], [11.9, 15.3, 1, "60% H 1s, 35% Ge 4p"], [12.2, 15.6, 1, "60% H 1s, 34% Ge 4p"], [14.6, 25.0, 4, "57% C 2p, 36% H 1s"], [17.0, 12.6, 1, "45% Ge 4s, 35% H 1s"], [17.7, 12.8, 1, "48% Ge 4s, 32% H 1s"], [22.8, 31.3, 2, "50% C 2s, 37% H 1s"], [279.4, 435.5, 2, "99% C 1s", "DFT's"]], "BEB_cross_section_Å²": {"10 eV": 0.284, "12 eV": 0.649, "15 eV": 1.74, "20 eV": 3.75, "30 eV": 6.31, "50 eV": 7.91, "70 eV": 7.96, "100 eV": 7.41, "200 eV": 5.51, "500 eV": 3.08, "1000 eV": 1.83}, "its_peak": {"eV": 60, "Å²": 8.02}, "BEB_rate_coefficient_for_Maxwellian_electrons_m³_per_s": {"kT = 2 eV": 3.9e-16, "kT = 3 eV": 2.5e-15, "kT = 5 eV": 1.4e-14, "kT = 10 eV": 6.5e-14}, "agreement": "Its first level, at 8.28 eV, is 2% above ωB97M-V's vertical ionisation energy. Its peak is 6% above that on Hartree–Fock's levels, and its rate at kT = 3 eV is 1% above theirs."}, "in_ωB97M-V": {"dipole_moment_D": 0.8, "mean_polarisability_Å³": 7.45}, "atoms_in_ωB97X-D3(BJ)_Å": "Ge 0.000 0.000 0.000; H 0.443 0.753 1.273; H 1.156 -0.896 -0.494; C -0.564 1.252 -1.397; H 0.273 1.903 -1.664; H -0.885 0.710 -2.287; H -1.389 1.871 -1.043", "run_times": ["ωB97X-D3(BJ) relaxations of a neutral species, with its vibrations, and its single points in four functionals and with spin–orbit coupling, and its ions at that structure, its Hartree–Fock orbitals and its dipole in small fields, in PySCF (7 atoms): 171 s on 4 vCPUs (AMD EPYC).", "ωB97X-D3(BJ) single points of a neutral and its cation, with the neutral's Hartree–Fock orbitals and G0W0 levels, in PySCF (7 atoms): 31 s on 4 vCPUs (Intel Xeon)."]}